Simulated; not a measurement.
{"material": "amorphous Si₆₇La₁₉Al₁₄ oxynitride with 30% N", "nominal_atomic_percent": {"Al": 5.39, "La": 7.32, "N": 18.44, "O": 43.03, "Si": 25.81}, "how_its_cells_were_made": "The learned potential PET-MAD-S 1.6 cooled 6 melts of about 100 atoms (starting temperature 3700 to 4200 K) at 81 to 93 K/ps, with its pressure corrected to DFT's, to 45% of their starting temperature, and then to 300 K in a few ps. VASP, in r²SCAN+rVV10 without spin, then relaxed each glass's atoms and volume at 0 K. Springs kept the hot anions from pairing. So fast a quench leaves more disorder than a real glass has, and the composition may really crystallise or unmix.", "cell": "Number 6 of 6. One cell's values scatter about the glass's.", "atoms_in_the_cell": {"Al": 6, "La": 7, "N": 19, "O": 43, "Si": 26}, "structure": {"method": "A learned potential's quench, last relaxed in r²SCAN+rVV10 by our DFT code.", "cubic_cell_side_angstrom": 10.914, "positions_angstrom": {"Al": [[2.8, 3.32, 3.11], [4.56, 2.36, 5.36], [7.31, 2.28, 0.06], [1.32, 2.56, 5.67], [10.7, 7.38, 0.4], [7.04, 4.01, 3.91]], "La": [[8.67, 6.76, 4.62], [4.24, 9.77, 4.15], [2.34, 3.97, 10.88], [8.14, 6.55, 9.06], [10.13, 2.62, 9.09], [7.82, 0.88, 4.8], [4.29, 6.46, 1.84]], "N": [[8.13, 10.4, 1.1], [8.2, 1.14, 9.81], [0.03, 2.14, 4.3], [5.89, 2.53, 4.04], [9.1, 6.13, 0.64], [3.93, 8.24, 10.67], [2.19, 7.88, 8.34], [7.28, 4.63, 5.78], [10.76, 9.3, 7.51], [2.9, 2.71, 4.79], [7.25, 5.5, 2.87], [6.35, 7.45, 1.1], [10.4, 4.43, 2.51], [8.49, 9.63, 9.22], [4.08, 0.81, 2.65], [1.01, 1.2, 7.01], [10.66, 0.28, 10.55], [2.53, 10.79, 0.64], [5.47, 10.0, 0.48]], "O": [[5.12, 5.92, 6.43], [8.66, 2.3, 6.55], [0.25, 6.65, 6.87], [4.06, 8.2, 6.22], [6.29, 4.88, 8.43], [2.21, 4.93, 2.66], [10.06, 8.86, 1.06], [5.11, 3.25, 6.74], [0.96, 4.11, 6.42], [0.62, 6.85, 1.89], [5.92, 2.92, 10.17], [1.57, 0.06, 3.21], [1.59, 2.46, 9.3], [10.82, 10.5, 5.17], [9.79, 0.04, 2.94], [9.66, 4.38, 5.13], [2.62, 6.04, 5.81], [1.28, 8.71, 10.66], [3.63, 1.47, 8.03], [0.5, 6.05, 4.41], [6.89, 5.2, 10.87], [2.18, 9.76, 6.3], [1.93, 2.33, 1.86], [4.22, 9.86, 8.02], [6.4, 1.53, 1.49], [6.33, 7.93, 9.29], [4.44, 7.02, 4.06], [6.14, 0.57, 8.28], [4.32, 5.06, 10.37], [10.52, 7.29, 9.36], [8.5, 7.9, 6.94], [3.61, 8.85, 2.23], [1.97, 6.27, 10.61], [4.34, 3.46, 2.09], [4.94, 0.6, 5.93], [8.67, 3.28, 0.56], [8.42, 2.83, 3.55], [10.88, 4.22, 10.7], [1.9, 10.69, 9.04], [6.43, 10.43, 3.21], [9.13, 4.52, 7.86], [8.25, 10.63, 7.02], [8.72, 8.63, 3.4]], "Si": [[0.47, 7.76, 8.05], [5.75, 4.49, 9.96], [4.05, 6.7, 5.57], [7.63, 0.11, 8.58], [3.81, 9.64, 0.81], [0.14, 0.51, 3.84], [0.71, 5.61, 2.84], [5.73, 8.35, 10.7], [6.55, 10.7, 1.6], [1.08, 5.62, 5.91], [5.16, 2.1, 2.56], [7.44, 6.14, 1.29], [0.71, 10.47, 6.58], [2.06, 1.25, 8.36], [8.69, 3.9, 6.43], [9.08, 10.66, 10.56], [1.2, 10.39, 10.51], [2.51, 0.82, 2.05], [2.47, 7.67, 10.04], [9.05, 9.26, 7.62], [9.93, 3.38, 3.8], [9.18, 9.58, 2.19], [3.12, 8.9, 7.35], [4.74, 0.41, 7.56], [9.7, 4.51, 0.89], [5.93, 4.6, 6.84]]}}, "density": {"method": "The volume that VASP's r²SCAN+rVV10 gave after the learned potential's quench.", "known_error": "It was 4% from the measured density (root mean square) in 45 oxide glasses and dense films.", "g_per_cm3": 3.6}, "thermal_conductivity": {"method": "Calculated by the harmonic theory of Allen and Feldman, in r²SCAN+rVV10 without spin, by our plane-wave PAW DFT code. That relaxed the cell's atoms again at its volume, to 0.003 eV/Å, and found its force constants by perturbation theory, at 500 eV and Γ. They were interpolated to 4×4×4 wavevectors, with the long-ranged forces of the Born charges. A mode's diffusivity sums its couplings to the others by the heat flux, and we gave that sum's delta function a Gaussian's standard deviation of 1.5 meV, which is four spacings of the lower half of the modes. The modes have Bose–Einstein statistics, and the structure is frozen at every temperature. Anharmonicity, the long free paths of sound waves, any electrons' heat and a film's interfaces are left out.", "known_error": "It usually reads low, and it failed its check on films. For about 55 bulk oxide glasses at room temperature, it gave a median 0.8 of the measured value, and 0.65 to 1.1 for eight in ten. About a quarter of those were measured as diffusivities, which we multiplied by our own heat capacities. For 19 oxide and nitride films the median was 0.8 too, but that range was 0.5 to 1.6, and it predicted the changes between one laboratory's films no better than assuming none. In–Zn and In–Ga–Zn oxides read 0.45 to 0.75, and no oxide of Hf or Zr could be checked. Other temperatures are nearly unchecked, and the cold values can be much lower still, as Si₃N₄'s was at 100 K.", "at_300_k_w_per_m_k": 0.902, "along_x_y_and_z_at_300_k_w_per_m_k": [1.02, 0.815, 0.872], "by_temperature_w_per_m_k": {"100 K": 0.393, "150 K": 0.584, "200 K": 0.724, "250 K": 0.826, "300 K": 0.902, "400 K": 1.0, "500 K": 1.06, "600 K": 1.1}}, "dielectric_response": {"method": "Perturbation theory in r²SCAN+rVV10 by our DFT code, on a shifted 2×2×2 mesh, with the ions' part from the harmonic modes at Γ. One soft mode can dominate that part in a cell.", "known_error": "These weren't themselves checked against measurements. In 356 oxide cells both constants were a median 2% above those of a method in VASP, whose static constant erred by about 25% against measured oxides. That one was 1.6 to 1.8 times too high for five of nine films with much La or Zr, and only 0.4 to 0.6 of the four highest measured constants, those of Nb₂O₅, SrTa₂O₆, LaLuO₃ and a bismuth borate.", "electronic_dielectric_constant": 3.25, "static_dielectric_constant": 11.6, "mean_born_charges_e": {"Al": 2.71, "La": 4.01, "N": -2.28, "O": -1.98, "Si": 3.23}}, "run_times": ["r²SCAN+rVV10 relaxation, perturbation theory with a field and Allen–Feldman sums in our DFT code (101 atoms): 422 s on 16 vCPUs (AMD EPYC)."]}